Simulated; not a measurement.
{"formula": "Ag3Au4Ga", "space_group": "Immm", "property": "Bader charges", "method": {"name": "r²SCAN, with Bader's analysis of the density", "program": "our DFT code", "known_error": "In our tests on over 100 crystals, our DFT code's and VASP's mean charges of an element differed by 0.01 e in the median, and by about 0.3 e at most, in perchlorates, where our DFT code's match a calculation with all the electrons."}, "notes": ["Sites are numbered by element in the order of the structure's list, and are given only where an element's atoms differ by 0.05 e or more.", "A Bader charge is not an oxidation state: in a salt it's usually smaller, and in an alloy it also counts how the atoms share the space.", "Our own script averages the atoms' charges, and gives any maximum of the density on a bond between two like atoms of a non-metal or metalloid to those atoms.", "Electrons between the atoms, as in an electride, count as an atom's unless the density has a maximum there.", "The values leave out spin–orbit coupling."], "caution": "The crystal's structure or ground state is in some doubt; see the notes after the results.", "structure": {"cell": {"a": 3.173, "b": 4.661, "c": 18.738}, "sites": [["Ag", "2a", 0, 0, 0], ["Ag", "4i", 0, 0, 0.2627], ["Au", "4j", 0.5, 0, 0.1357], ["Au", "4j", 0.5, 0, 0.3896], ["Ga", "2c", 0.5, 0.5, 0]], "relaxed_in": "r²SCAN", "starting_structure": "a calculated one from the Alexandria database"}, "values": {"mean_charges_e": {"Ag": 0.13, "Au": -0.25, "Ga": 0.6}, "charges_of_unlike_sites_e": {"Ag1": 0.06, "Ag2": 0.17, "Au1": -0.17, "Au2": -0.33}, "mean_basin_volumes_Å3": {"Ag": 16.6, "Au": 19.0, "Ga": 13.0}}, "ground_state": {"method": "r²SCAN", "program": "our DFT code", "energy_above_hull_meV_per_atom": 72, "magnetic_order": "none"}, "notes_on_the_results": {"notes": ["The remaining notes are on the crystal's structure and ground state.", "Started from a learned potential's guess instead, DFT relaxes the crystal into another form, with space group I4/mmm and 17.21 Å³ per atom, which is 33 meV per atom lower, and which the energy above the hull doesn't count."]}, "run_times": {"this_property": ["Our DFT code, r²SCAN single point with Bader charges (8 atoms, 640 k-points): 65 s on 4 vCPUs (Intel Xeon)."]}}